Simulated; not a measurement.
{"formula": "Y3Pt7Ge2", "space_group": "Cmmm", "property": "optical response and colour of a metal", "method": {"name": "r²SCAN", "program": "dft", "known_error": "In our tests on 21 metals, its reflectance near 633 nm missed the measured one by 4 percentage points in the median, but by 19 to 28 in copper, TiN and AuAl₂, and in an earlier test by 38 in VN."}, "notes": ["The spectrum is that of independent particles, without local fields or spin–orbit coupling. The free electrons' damping isn't calculated, but taken as 0.1 eV. The transitions between bands are smeared by 0.1 eV, and their lifetimes, which would smooth peaks and dips, are left out.", "A reflectance is a flat surface's at normal incidence, and the colour is that of its mirror reflection in daylight. They and ε are means over polarisations. The film is free-standing and has that mean ε, and the sunlight is AM1.5G. The sphere is far smaller than the wavelength, and a value for a range is a mean over photon energy. The dip is the lowest clear local minimum from 390 to 750 nm, and its place is only rough.", "The lowest plasmon is taken as the first energy at which ε₁ rises through zero with an ε₂ under 2, or under 5 if that zero is sharp. The strongest peak of energy loss can lie far higher. Over 8 eV ε₁ often grazes zero, so the plasmon can be many eV wide, and another zero could have counted. Its energy hasn't been tested against measurement."], "structure": {"cell": {"a": 4.132, "b": 27.032, "c": 3.985}, "sites": [["Y", "2a", 0, 0, 0], ["Y", "4i", 0, 0.1825, 0], ["Pt", "2c", 0.5, 0, 0.5], ["Pt", "4i", 0, 0.4215, 0], ["Pt", "4j", 0, 0.0802, 0.5], ["Pt", "4j", 0, 0.2804, 0.5], ["Ge", "4j", 0, 0.3691, 0.5]], "relaxed_in": "r²SCAN", "starting_structure": "a guess, made by putting other elements into another crystal's structure, and relaxing or resizing it with learned potentials"}, "values": {"unscreened_plasma_energy_of_free_electrons_eV": 3.45, "least_unscreened_plasma_energy_over_polarisations_eV": 2.8, "polarisation_of_plasmon_and_onset": "along c", "lowest_plasmon_eV": 13.8, "interband_onset_eV": null, "reflectance_percent": {"450 nm": 50, "550 nm": 50, "633 nm": 55, "650 nm": 55}, "permittivity_at_633_nm": {"ε1": -0.43, "ε2": 20}, "dip_in_reflectance": {"wavelength_nm": 520, "reflectance_percent": 47}, "interband_ε2": {"0.5 eV": 50, "0.75 eV": 39, "1 eV": 30, "1.25 eV": 28, "1.5 eV": 27, "2 eV": 20, "3 eV": 16, "5 eV": 8.1}, "plasmonic_quality_−ε1/ε2_at_633_nm": 0.02, "colour_CIELAB": {"L*": 76, "a*": 5, "b*": 1, "C*": 5}, "sunlight_absorbed_by_an_opaque_piece_percent": 44, "daylight_through_a_10_nm_film_percent": 26, "width_of_hyperbolic_range_eV": 0.0, "absorption_of_a_small_sphere_in_water_um2_per_um3": {"400 to 700 nm": 15, "700 to 1350 nm": 4.9}, "mean_interband_ε2_from_800_to_2500_nm": 34}, "ground_state": {"method": "r²SCAN", "program": "dft", "energy_above_hull_meV_per_atom": 0, "magnetic_order": "none"}, "notes_on_the_results": {"notes": ["The free electrons' plasma energy is 3.45 eV (3.7 along a, 2.8 along b and 3.8 along c). The plasmon is given for light polarised along c, where the crystal conducts best. That polarisation's ε₁ first rises through zero at 0.84 eV, but with an ε₂ of 27 that is too damped to count as a plasmon. The lowest zero that is sharp, or has little loss, is the plasmon at 13.80 eV.", "For light polarised along c, the ε₂ of the transitions between bands is already over 1 at 0.3 eV, the lowest energy that is looked at, so no onset is given. A clear window, in which it stays under 1 just above the plasmon, is looked for only where the plasmon lies under 5 eV.", "At 633 nm, by axis, ε is −0.01 + 22i along a, 2.0 + 21i along b and −3.3 + 18i along c. Depending on the polarisation, it reflects 55% along a, 53% along b and 56% along c, a contrast of 3 points.", "The absorption of a small sphere of it in water has no strong, clear peak between 0.5 and 5 eV, but rises to 58 μm² per μm³ by 5 eV. The sphere's plasmon needs ε₁ near −3.5 and a small ε₂.", "From 3.56 eV to 5.60 eV, ε₁ is negative for one polarisation and positive for another, and that is the widest of several such stretches. But to count as hyperbolic it has to be larger in size than ε₂ in both, and no such range is 0.05 eV wide. Within that stretch it comes nearest at 4.05 eV, where ε is −1.2 + 9.4i along a, −0.94 + 11i along b and 1.2 + 9.2i along c."]}, "run_times": {"this_property": ["r²SCAN single point with independent-particle optics (12 atoms, 288 k-points, 144-point k-mesh for the optics, 211 bands, k·p interpolation between the k-points): 3.5 min on 4 vCPUs (AMD EPYC)."]}}